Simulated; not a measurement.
{"formula": "RuO2", "space_group": "Pa-3", "property": "the elastic constants, and the bulk, shear and Young's moduli", "method": {"name": "small strains, starting from the crystal as relaxed in rev-vdW-DF2", "program": "VASP 6.6.1", "run_in": "rev-vdW-DF2", "as_run": ["VASP strained the relaxed crystal, in rev-vdW-DF2."], "in_general": "The cell is strained slightly along each independent direction, its atoms are relaxed, and the elastic constants are read from the stresses, in the ground state's own method and magnetic order. The moduli are Hill's means for a dense polycrystal at 0 K. They say how a perfect crystal gives at first, and nothing of when it yields or breaks. Our DFT code, VASP or ABINIT gives the forces and stresses, and our own scripts fit the constants to them. Outside our DFT code they also relax the atoms, and they correct VASP's stress for its cutoff."}, "notes": ["VASP strained the relaxed crystal, in rev-vdW-DF2."], "values": {"bulk_modulus_in_GPa": 295, "shear_modulus_in_GPa": 154, "Young's_modulus_in_GPa": 394}, "structure": {"cell": {"a": 4.852}, "sites": [["Ru", "4a", 0, 0, 0], ["O", "8c", 0.3514, 0.3514, 0.3514]], "relaxed_in": "rev-vdW-DF2", "starting_structure": "a calculated one from the Materials Project"}, "notes_on_the_results": {"notes": ["Elastic constants in GPa (atoms relaxed under strains of about 2%): C₁₁ = 479, C₁₂ = 203, C₄₄ = 166.", "A polycrystal, by Hill's mean: bulk modulus 295 GPa, shear modulus 154 GPa, Young's modulus 394 GPa, Poisson's ratio 0.28."]}, "run_times": {"this_calculation": ["The learned potential PET-OMat, finite-difference Hessian to precondition DFT's relaxation, 2 runs (12 atoms): 12 s each on 4 vCPUs (Intel Xeon).", "VASP, rev-vdW-DF2 relaxation in a fixed cell for the elastic constants, 2 runs (12 atoms, 12×12×12 k-mesh, 3 steps): 22 to 25 min each on 16 vCPUs.", "Together these used 13 vCPU-hours."]}}